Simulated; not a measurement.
{"formula": "Bi4Se3S3", "space_group": "Pmc2_1", "property": "point defect", "of": {"defect": "Sn on Bi's site", "site": ["Bi", "2a", 0, 0.0877, 0]}, "method": {"name": "HSE06 supercell at one k-point, with the atoms held where r²SCAN+rVV10 left them after a search in PBEsol, and corrected for its size", "program": "VASP 6.6.1, with our DFT code for the band gap and the permittivities, and pydefect 0.10.1 for the correction", "known_error": "Twenty donors' levels were 0.13 eV from measured ones on average, but the eight deeper than 0.1 eV were 0.3 off and the worst 1.2."}, "notes": ["Only the nearest neighbours are listed, so longer bonds may be left out.", "The remaining notes are on the crystal's structure and ground state.", "Without spin–orbit coupling, the gap in r²SCAN+rVV10 of a compound of Pb, Bi or Po can be far wider than the real one, as it is in PbTe and Bi₂Te₃.", "With spin–orbit coupling a gap in r²SCAN+rVV10 is usually too narrow, so it needn't be nearer the real one than the gap without."], "caution": "Some of these results are doubtful; see the notes after them.", "structure": {"cell": {"a": 4.062, "b": 11.312, "c": 11.572}, "sites": [["Bi", "2a", 0, 0.0877, 0], ["Bi", "2a", 0, 0.2911, 0.3265], ["Bi", "2b", 0.5, 0.2114, 0.6505], ["Bi", "2b", 0.5, 0.4215, 0.9702], ["Se", "2a", 0, 0.0469, 0.7099], ["Se", "2a", 0, 0.3846, 0.5433], ["Se", "2b", 0.5, 0.1177, 0.4337], ["S", "2a", 0, 0.3075, 0.8651], ["S", "2b", 0.5, 0.1991, 0.1063], ["S", "2b", 0.5, 0.4456, 0.2738]], "relaxed_in": "r²SCAN+rVV10", "starting_structure": "a calculated one from the Materials Project"}, "values": {"host_band_gap_eV": 1.68, "stable_charges": [1, -1], "further_charges_may_be_stable": true, "transition_levels": [{"charges": "+1/-1", "above_valence_band_eV": 0.67, "below_conduction_band_eV": 1.01}]}, "ground_state": {"method": "r²SCAN+rVV10", "program": "our DFT code", "energy_above_hull_meV_per_atom": 11, "magnetic_order": "none"}, "notes_on_the_results": {"notes": ["Charges from +1 to −1 were calculated, in a supercell of 60 atoms whose images lie 11.3 Å apart. There, at one mean-value k-point, away from Γ, VASP relaxed eleven defect structures with PBEsol, and then, with r²SCAN+rVV10, the best at each charge that the defect held. A relaxation stops, often at its first step in the second functional, once it is predicted to gain under 4 meV more in the first or 8 meV in the second, and that gain is counted. One that runs out of steps may have up to 50 meV left. The size correction (after Kumagai and Oba) uses a static permittivity of 20 to 107 by axis. Of three sites it is on the one that is lowest at a charge of −1, by 0.04 and 0.08 eV in PBEsol. Its other charges were started only there, and on another site its levels may differ. Of the four sites that Bi has, only three were calculated.", "VASP then ran HSE06 on three of the defect's structures and on the perfect cell, with the atoms held. Those are the states that were stable in r²SCAN or might become so, and the hybrid hasn't tested any other charge. The valence-band top is the perfect cell's highest level, moved by r²SCAN's step from its k-point to the true top, and the gap of 1.7 eV is HSE06's by our DFT code. These values leave out spin–orbit coupling, which narrows the ground state's gap by 0.51 eV.", "As the Fermi level rises through the gap, the defect's charge goes from +1 to −1. (+1/−1) lies 0.67 eV above the valence-band top and 1.01 eV below the conduction-band bottom. It takes more than one electron at once, but there the charge 0 lies 0.04 eV higher, so near that a negative U isn't shown.", "Counting from the valence-band top, the study from r²SCAN+rVV10's energies, in the same gap, has (+1/−1) at 0.68 eV.", "At a charge of −1, it has 3 S at 2.70 to 2.93 Å and 4 Se at 2.90 to 3.47 Å, where Bi had 3 S at 2.69 to 2.94 Å and 4 Se at 2.87 to 3.39 Å. At a charge of +1, it has 3 S at 2.52 to 2.78 Å and 3 Se at 2.69 to 2.99 Å, where Bi had 3 S at 2.69 to 2.94 Å and 4 Se at 2.87 to 3.39 Å (of which 1 Se is now 3.67 Å away)."]}, "run_times": {"this_property": ["Our DFT code, r²SCAN single point, 2 runs (20 atoms): 25 s (20 k-points) and 49 s (84 k-points) on 4 vCPUs (AMD EPYC).", "Our DFT code, r²SCAN single point with band energies, 2 runs (20 atoms, 20 k-points): 19 s (bands at 18 k-points) and 28 s (bands at 59 k-points) on 16 vCPUs (AMD EPYC).", "Our DFT code, r²SCAN single point with band energies, 2 runs (20 atoms): 31 s (20 k-points, bands at 7 k-points) and 41 s (63 k-points, bands at 4 k-points) on 4 vCPUs (AMD EPYC).", "Our DFT code, HSE06 single point with band energies (20 atoms, 32 k-points, bands at 3 k-points): 3.5 min on 32 vCPUs (AMD EPYC).", "Our DFT code, r²SCAN DFPT Γ-point phonons, permittivity and Born charges with their ground state (20 atoms, 40 k-points, further k-points of its own for the field's response): 5.7 min on 16 vCPUs (AMD EPYC).", "pydefect, finite-size charge corrections, 15 runs: 2 to 4 s each on 4 vCPUs, summing to 46 s.", "Its runs, timed or not, include those on the perfect crystal, and the semilocal search for the defect's structures."]}}